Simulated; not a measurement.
{"material": "amorphous SiO₂/largely crystalline HfO₂ with an oxide layer of 75% Ga and 25% Tl", "family": "dipole layers between amorphous silica and largely crystalline hafnia", "design": {"dopant": "Tl", "codopant": "Ga", "share": 75}, "added_cations_1e14_per_cm2": {"Ga": 5.44, "Tl": 1.81}, "method": "Learned potentials made this structure. NEP89 quenched the two films, and PET-MAD relaxed them, and then, with every mass set to 25 u, melted the middle of the stack at 5000 K, held it at 3200 K for 4.5 ps, cooled it to 1400 K in 9 ps and then to 100 K, and relaxed it. r²SCAN at 500 eV (PAW, Γ point, dipole correction) then relaxed it for up to 12 steps, towards 0.12 eV/Å. Atoms tagged 0 stayed where the potentials put them, and those tagged 2 moved as one body. The undoped stacks' and crystalline oxides' values were calculated beforehand in the DFT code, with the same PAW files. A threshold shift is the vacuum step of a blank, which is the same stack with a layer of HfO₂, less this stack's.", "check_against_measurements": "This method missed its check: for six elements, differences between mean shifts were 0.32 V off, where 0.25 was allowed and predicting no change gives 0.44. That supports a large change's direction, and not its size. The other quantities are unchecked. No measured shift was compared for Ga. No measured shift was compared for Tl.", "limits": "There is no silicon channel, gate metal or fixed charge, and the layer was put at the interface by hand. The potentials have no explicit long-range electrostatics. PET-MAD's energies favour large dipoles more than r²SCAN's do, so it probably exaggerates differences between layers. The slab's free faces can set its gap. The melt's height is fixed by an assumed volume for each oxide, which the added thickness mostly repeats.", "note": "This is one small glass. Its step scatters from glass to glass by 0.6 to 1.2 V, depending on the layer, so only the mean of many is a prediction. A state's shares are as the DFT code divides it among the atoms, and another division would give other shares.", "zero_of_the_shifts": "The blank only adds HfO₂ to HfO₂, which should shift nothing, yet its vacuum step lies 0.26 ± 0.05 V from that of the stack with no layer, for an unknown cause. So the zero of these shifts is unsure by about that much, and those from the blank were mostly more negative than the measured ones.", "threshold_shift_of_all_cells_V": {"mean": -0.435, "standard_error": 0.077, "cells": 125, "mean_from_the_stack_with_no_layer": -0.174}, "r2SCAN": {"vacuum_step_hafnia_less_silica_eV": -0.751, "slab_gap_eV": 4.151, "highest_filled_state_shares": {"O": 0.9, "Si": 0.0, "Hf": 0.03, "Ga": 0.01, "Tl": 0.05}, "lowest_empty_state_shares": {"O": 0.4, "Si": 0.0, "Hf": 0.6, "Ga": 0.0, "Tl": 0.0}, "threshold_shift_V": -0.871, "largest_force_left_eV_per_angstrom": 0.102, "dopants": {"Ga": {"effective_coordination_number": 3.86, "oxygen_bond_angstrom": 1.845, "share_of_its_oxygens_on_Si": 0.06, "share_of_its_oxygens_on_Hf": 0.83}, "Tl": {"effective_coordination_number": 3.24, "oxygen_bond_angstrom": 2.634, "share_of_its_oxygens_on_Si": 0.38, "share_of_its_oxygens_on_Hf": 0.62}}, "Si_O_Si_bridges": 47, "oxygens_on_one_Si": 2, "O_O_bonds": 0}, "structure_from_the_learned_potentials": {"cell_angstrom": [10.5, 10.5, 29.0], "elements": "O Si O Si O O O Si Si Si Si O O O O O O O Si O O O O O O O O Si Si O O O Si Si Si Si O O O O O Si O Si Si O O Si O O O Si Si Si O O Si O O O O O O O O O O Si Si O O Si O O O O Hf O Hf O Hf O O O O O O O Hf O O O O Hf O Hf Hf Hf Hf Hf O O O O O O O O Hf Hf O O O O O O O O Hf Hf O O Hf O Hf O O Hf O Hf O Hf O O Hf O Hf O Hf Hf O Hf O O Ga Ga O O O Ga O O Tl Ga Tl O O O Ga Ga O O", "tags": "111000110111011110001100110111010010110011110001111000000001000001000001122112111111121221121221221122221211112111222112122222222112112122121122111111111111111111", "positions_angstrom": [[8.178, 5.234, 12.534], [3.39, 1.979, 12.163], [6.559, 2.33, 10.206], [8.991, 2.382, 6.527], [5.299, 9.043, 7.426], [9.316, 6.219, 5.441], [2.445, 0.817, 12.835], [8.857, 0.6, 11.648], [4.609, 7.704, 8.009], [1.881, 4.54, 11.715], [6.345, 2.218, 11.826], [1.725, 10.461, 10.468], [9.418, 9.768, 7.789], [10.357, 1.046, 12.125], [6.906, 5.566, 9.72], [5.716, 6.226, 11.843], [4.341, 5.126, 9.746], [3.86, 3.095, 8.315], [1.38, 1.75, 6.886], [6.755, 5.609, 5.434], [2.377, 5.93, 12.366], [4.931, 7.579, 9.618], [10.026, 8.776, 5.44], [5.055, 3.831, 6.175], [6.179, 3.695, 12.363], [8.757, 0.957, 10.062], [8.08, 2.36, 7.881], [5.489, 6.136, 10.219], [9.56, 5.49, 11.751], [9.932, 7.007, 12.193], [10.437, 7.407, 7.639], [7.605, 1.333, 12.387], [5.292, 5.45, 6.107], [2.692, 6.386, 6.458], [2.657, 0.903, 9.553], [8.342, 5.941, 9.067], [6.069, 5.37, 14.322], [9.45, 5.455, 10.116], [0.071, 2.704, 6.8], [8.96, 0.892, 5.823], [2.019, 4.371, 10.074], [1.223, 0.144, 12.005], [0.268, 4.457, 12.072], [10.064, 8.495, 11.649], [9.948, 10.167, 6.29], [8.339, 5.241, 7.626], [8.464, 3.611, 5.608], [7.531, 1.525, 9.165], [8.773, 9.481, 11.88], [0.815, 9.149, 12.456], [4.946, 1.556, 12.39], [4.161, 2.634, 6.792], [5.199, 0.071, 7.941], [8.218, 5.172, 6.007], [0.951, 0.298, 6.288], [2.693, 2.35, 6.121], [10.4, 7.28, 6.008], [2.547, 5.174, 7.551], [3.906, 0.121, 8.92], [10.353, 8.528, 10.046], [8.208, 7.57, 8.908], [5.4, 6.366, 7.474], [3.919, 6.022, 5.424], [6.625, 0.3, 8.649], [1.715, 1.569, 8.45], [3.242, 1.992, 10.564], [4.995, 1.237, 6.815], [9.597, 8.398, 8.639], [3.162, 4.442, 8.879], [3.12, 7.67, 7.352], [1.366, 6.71, 5.606], [6.572, 5.18, 12.821], [3.622, 0.075, 16.022], [1.916, 9.772, 23.572], [1.917, 6.274, 23.576], [2.302, 7.668, 17.177], [3.351, 4.648, 19.542], [1.914, 2.772, 23.572], [5.182, 4.614, 15.959], [0.371, 6.442, 19.956], [3.097, 0.936, 19.623], [8.152, 2.622, 15.433], [2.882, 2.841, 20.046], [1.706, 4.77, 18.253], [4.554, 1.253, 18.397], [4.321, 4.524, 21.562], [0.242, 9.472, 19.859], [9.571, 4.53, 21.561], [3.067, 8.023, 23.148], [4.678, 4.549, 18.098], [2.988, 8.079, 14.238], [9.574, 8.022, 21.563], [8.24, 6.972, 15.65], [3.063, 1.023, 23.145], [6.842, 1.025, 21.759], [8.953, 7.91, 19.42], [0.481, 9.772, 22.043], [5.732, 6.274, 22.047], [4.77, 8.004, 19.353], [6.703, 4.64, 19.079], [9.568, 1.029, 21.56], [1.596, 4.524, 21.758], [9.607, 9.776, 23.511], [9.605, 2.777, 23.512], [0.16, 2.826, 19.931], [9.609, 6.274, 23.518], [5.04, 7.917, 17.407], [8.374, 5.916, 19.453], [1.572, 7.987, 19.052], [10.055, 4.628, 19.214], [6.846, 4.526, 21.756], [8.368, 3.395, 18.692], [1.542, 0.869, 18.472], [3.091, 6.711, 19.593], [4.317, 1.024, 21.562], [7.168, 6.274, 23.575], [4.358, 9.775, 23.52], [3.091, 9.292, 19.416], [6.564, 0.936, 19.21], [8.313, 1.025, 23.144], [5.683, 6.232, 19.954], [4.358, 6.272, 23.516], [8.317, 8.023, 23.146], [1.601, 8.024, 21.756], [3.064, 4.522, 23.146], [7.165, 2.776, 23.573], [6.848, 8.023, 21.758], [5.728, 2.775, 22.046], [7.167, 9.773, 23.573], [10.134, 0.984, 19.176], [7.406, 8.255, 18.337], [5.729, 9.773, 22.047], [9.723, 1.367, 17.299], [5.667, 9.793, 19.962], [0.478, 2.774, 22.043], [4.821, 2.773, 15.655], [8.315, 4.525, 23.146], [1.592, 1.023, 21.756], [3.805, 8.647, 15.933], [0.48, 6.275, 22.046], [8.32, 0.091, 19.351], [7.142, 8.428, 16.308], [4.323, 8.03, 21.565], [4.355, 2.774, 23.515], [9.832, 6.617, 16.321], [8.303, 0.971, 16.178], [5.61, 8.695, 15.041], [3.38, 5.53, 15.536], [10.201, 7.714, 17.843], [4.895, 1.235, 16.57], [8.35, 9.788, 15.627], [2.745, 3.41, 12.562], [4.995, 8.865, 12.657], [2.304, 6.436, 14.095], [1.432, 1.815, 16.108], [9.828, 4.906, 17.146], [6.641, 0.794, 17.158], [6.904, 4.786, 17.056], [2.045, 5.827, 16.794], [8.446, 3.738, 16.775], [6.096, 2.832, 19.935], [0.866, 6.164, 15.343]]}, "structure_after_r2SCAN": {"cell_angstrom": [10.5, 10.5, 29.0], "elements": "O Si O Si O O O Si Si Si Si O O O O O O O Si O O O O O O O O Si Si O O O Si Si Si Si O O O O O Si O Si Si O O Si O O O Si Si Si O O Si O O O O O O O O O O Si Si O O Si O O O O Hf O Hf O Hf O O O O O O O Hf O O O O Hf O Hf Hf Hf Hf Hf O O O O O O O O Hf Hf O O O O O O O O Hf Hf O O Hf O Hf O O Hf O Hf O Hf O O Hf O Hf O Hf Hf O Hf O O Ga Ga O O O Ga O O Tl Ga Tl O O O Ga Ga O O", "tags": "111000110111011110001100110111010010110011110001111000000001000001000001122112111111121221121221221122221211112111222112122222222112112122121122111111111111111111", "positions_angstrom": [[8.283, 5.202, 12.336], [3.423, 2.082, 12.158], [6.554, 2.372, 10.206], [8.991, 2.382, 6.527], [5.299, 9.043, 7.426], [9.316, 6.219, 5.441], [2.443, 0.959, 12.842], [8.871, 0.689, 11.67], [4.609, 7.704, 8.009], [1.992, 4.676, 11.676], [6.369, 2.342, 11.836], [1.76, 10.503, 10.501], [9.418, 9.768, 7.789], [10.38, 1.134, 12.105], [6.912, 5.536, 9.69], [5.786, 6.329, 11.766], [4.358, 5.112, 9.738], [3.86, 3.095, 8.315], [1.38, 1.75, 6.886], [6.755, 5.609, 5.434], [2.556, 6.105, 12.148], [4.925, 7.578, 9.6], [10.026, 8.776, 5.44], [5.055, 3.831, 6.175], [6.185, 3.831, 12.356], [8.745, 0.997, 10.074], [8.08, 2.36, 7.881], [5.499, 6.14, 10.177], [9.679, 5.565, 11.669], [9.948, 7.087, 12.146], [10.437, 7.407, 7.639], [7.64, 1.47, 12.399], [5.292, 5.45, 6.107], [2.692, 6.386, 6.458], [2.675, 0.931, 9.561], [8.342, 5.941, 9.067], [6.45, 5.783, 14.174], [9.542, 5.508, 10.037], [0.071, 2.704, 6.8], [8.96, 0.892, 5.823], [2.023, 4.389, 10.049], [1.246, 0.23, 12.025], [0.401, 4.597, 12.074], [10.07, 8.588, 11.649], [9.948, 10.167, 6.29], [8.339, 5.241, 7.626], [8.464, 3.611, 5.608], [7.518, 1.542, 9.173], [8.777, 9.567, 11.894], [0.818, 9.235, 12.474], [4.979, 1.673, 12.41], [4.161, 2.634, 6.792], [5.199, 0.071, 7.941], [8.218, 5.172, 6.007], [0.951, 0.298, 6.288], [2.693, 2.35, 6.121], [10.4, 7.28, 6.008], [2.547, 5.174, 7.551], [3.906, 0.121, 8.92], [10.345, 8.604, 10.04], [8.208, 7.57, 8.908], [5.4, 6.366, 7.474], [3.919, 6.022, 5.424], [6.625, 0.3, 8.649], [1.715, 1.569, 8.45], [3.279, 2.027, 10.558], [4.995, 1.237, 6.815], [9.597, 8.398, 8.639], [3.162, 4.442, 8.879], [3.12, 7.67, 7.352], [1.366, 6.71, 5.606], [6.713, 5.314, 12.694], [4.116, 0.601, 15.66], [2.495, 10.436, 23.184], [2.496, 6.938, 23.188], [2.793, 8.28, 16.797], [3.784, 5.286, 19.246], [2.494, 3.436, 23.184], [5.541, 5.141, 15.803], [0.937, 7.1, 19.573], [3.646, 1.566, 19.283], [8.688, 3.266, 15.084], [3.407, 3.463, 19.746], [2.169, 5.39, 17.918], [5.109, 1.872, 18.06], [4.9, 5.188, 21.174], [0.811, 10.141, 19.477], [10.15, 5.194, 21.173], [3.646, 8.687, 22.76], [5.162, 5.161, 17.88], [3.486, 8.522, 13.779], [10.154, 8.686, 21.175], [8.702, 7.618, 15.23], [3.642, 1.687, 22.757], [7.421, 1.689, 21.371], [9.443, 8.638, 19.026], [1.06, 10.436, 21.654], [6.311, 6.938, 21.659], [5.318, 8.653, 18.955], [7.252, 5.296, 18.774], [10.147, 1.693, 21.172], [2.175, 5.188, 21.37], [10.186, 10.44, 23.122], [10.184, 3.441, 23.124], [0.694, 3.484, 19.549], [10.188, 6.938, 23.13], [5.523, 8.54, 16.987], [8.914, 6.595, 19.103], [2.108, 8.641, 18.686], [10.578, 5.292, 18.848], [7.425, 5.19, 21.368], [8.914, 4.032, 18.319], [2.094, 1.551, 18.121], [3.636, 7.368, 19.218], [4.896, 1.688, 21.174], [7.747, 6.938, 23.187], [4.937, 10.439, 23.132], [3.632, 9.941, 19.04], [7.14, 1.556, 18.838], [8.892, 1.689, 22.756], [6.267, 6.935, 19.576], [4.937, 6.936, 23.128], [8.896, 8.687, 22.758], [2.18, 8.688, 21.368], [3.643, 5.186, 22.758], [7.744, 3.44, 23.185], [7.427, 8.687, 21.37], [6.307, 3.439, 21.658], [7.746, 10.437, 23.185], [10.684, 1.626, 18.808], [7.903, 8.883, 17.901], [6.308, 10.437, 21.659], [10.234, 1.897, 16.929], [6.23, 10.434, 19.574], [1.057, 3.438, 21.655], [5.246, 3.315, 15.417], [8.894, 5.189, 22.758], [2.171, 1.687, 21.368], [4.288, 9.178, 15.49], [1.059, 6.939, 21.658], [8.88, 0.632, 19.013], [7.61, 9.076, 15.875], [4.902, 8.694, 21.177], [4.934, 3.438, 23.126], [10.276, 7.307, 15.967], [8.824, 1.595, 15.78], [6.079, 9.241, 14.585], [3.78, 6.06, 15.238], [10.691, 8.405, 17.467], [5.397, 1.736, 16.24], [8.798, 10.439, 15.13], [2.849, 3.549, 12.521], [5.504, 9.169, 12.218], [2.713, 6.912, 13.75], [1.956, 2.501, 15.803], [10.29, 5.604, 16.786], [7.177, 1.352, 16.784], [7.358, 5.4, 16.755], [2.441, 6.456, 16.452], [8.918, 4.417, 16.411], [6.687, 3.452, 19.568], [1.292, 6.811, 14.996]]}, "run_times": ["melt and quench of 2 cells with the learned potential PET-MAD, 64 runs (162 atoms): 3,101 to 7,456 s each on 4 vCPUs (AMD EPYC, Intel Xeon).", "r²SCAN relaxation, 126 runs (162 atoms): 112 to 1,014 s each on 16 vCPUs (AMD EPYC, Intel Xeon).", "HSE06 single point, 4 runs (162 atoms): 435 to 557 s each on 16 vCPUs (AMD EPYC)."]}